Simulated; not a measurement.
{"material": "Pm-3m SrMg(100) on Pbam Ti₉Se₂(010)", "family": "joints between two conductors", "design": {"substrate": "Ti9Se2", "film": "SrMg", "fit": 1}, "method": "One abrupt interface between two stoichiometric slabs in vacuum, at 0 K, with the film strained to the substrate. Indices are on the axes of each space group's standard setting. Each crystal was relaxed beforehand in r²SCAN+rVV10 in VASP. The learned potential PET-MAD ranked its faces and endings, and with D3 chose the arrangement, and but for magnetic metals and some other magnets set the film's thinning and inner displacements and each slab's far face, which DFT holds as they are. r²SCAN+rVV10 in our DFT code (PAW, 480 eV, dipole correction) relaxed up to 6 Å on each side of the interface, and the same atoms of each slab alone, for up to three pairs of endings. The values are those of the pair with the highest work of separation less the cost of its two cuts, which is the potential's less what the bare slabs gain in DFT.", "check_against_measurements": {"summary": "The works were compared with published values for 30 pairs. The 6 pairs of solid elements, whose values rest on estimated surface energies, were 0.27 J/m² off (root mean square), but the 24 of a metal on a carbide, nitride or boride, mostly measured as liquid drops and then raised by 28% (the median by which the solid metals' calculated surface energies exceed their liquids' measured surface tensions), were 1.3 J/m² too high on average, and their differences hardly beat predicting none (1.15 against 1.26 J/m²). The work functions of 41 faces, nearly all of elements, were 0.31 eV off, and 0.11 eV too low on average. Works between other compounds, and the distance, are unchecked. About a fifth of the library was added after this comparison: most of its magnets, ordered alloys and semimetals, every crystal of over 24 atoms, and those with Pr, Nd or a noble gas.", "properties": {"work of separation": {"bar": "missed, with an error in a change of 1.18 J/m², against a bar of 0.45 and 1.44 for predicting no change", "least_change_taken_as_resolved": "1.45 J/m²"}, "contact potential": {"bar": "missed, with an error in a change of 0.41 eV, against a bar of 0.30 and 0.82 for predicting no change", "least_change_taken_as_resolved": "0.45 eV"}}}, "warnings": ["Nothing tests how far the two crystals would react in time, or whether this interface could be grown. Other faces, endings or oxygen contents can give very different values."], "caution": "Some of these results are doubtful; see the notes after them.", "substrate": {"formula": "Ti9Se2", "space_group": "Pbam", "lattice_lengths_A": [6.796, 15.381, 3.469], "face": "(010)", "cells_in_the_ending": 1, "outer_planes_before_relaxing": "TiSe, Ti at 1.1 Å, Ti at 2.0 Å, Ti at 2.4 Å", "on_the_relaxed_bare_face": "each element's outermost atom lies at a depth of 0.0 Å for Se and 0.3 Å for Ti", "bare_work_function_eV": 4.04}, "film": {"formula": "SrMg", "space_group": "Pm-3m", "lattice_lengths_A": [4.179, 4.179, 4.179], "face": "(100)", "cells_in_the_ending": 1, "outer_planes_before_relaxing": "Mg, Sr at 2.1 Å", "on_the_relaxed_bare_face": "each element's outermost atom lies at a depth of 0.0 Å for Mg and 1.9 Å for Sr", "note": "The lattice lengths are the unstrained crystal's, and the bare levels the strained film's.", "bare_work_function_eV": 3.48}, "fit": "5 cells of SrMg(100) on 4 of Ti₉Se₂(010), with [02-1] along [102], in 94.3 Å² and 118 atoms; the film is strained by +5.0% and +2.9% in the plane and −4.0% along its normal", "values": {"work_of_separation_J_per_m2": 1.73, "shortest_distance_across_A": 2.69, "contact_potential_eV": -0.56}, "standard_errors": {}, "definitions": {"work_of_separation_J_per_m2": "The energy to part the interface into two relaxed slabs, with the film still strained.", "shortest_distance_across_A": "The shortest distance between an atom of the substrate and one of the film.", "contact_potential_eV": "The film's work function less the substrate's, on the bare faces that join."}, "search": ["the learned potential PET-MAD, with D3's dispersion, relaxed 32 placings of 2 pairs of endings, and has a work of separation of 1.77 J/m² for this one", "Ti₉Se₂ ends, before relaxing and in one cell of its face, in TiSe, Ti at 1.1 Å, Ti at 2.0 Å, Ti at 2.4 Å", "SrMg ends, before relaxing and in one cell of its face, in Mg, Sr at 2.1 Å"], "other_endings": ["in the same DFT with SrMg ending in Sr, Mg at 2.1 Å, which ranks 0.46 J/m² behind: contact potential −1.23 eV and work of separation 1.28 J/m², with a bare work function of 2.81 eV for SrMg and Sr–Se nearest across (its joined cell's furthest atom, of Sr, moved 0.57 Å)"], "bonding": "shortest distance across 2.69 Å (Mg–Se, the film's atom first); contacts within 1.17 times their covalent radii and 0.7 Å of both atoms' shortest: Mg–Se 3.2 per nm² at 2.69–2.78 Å, Mg–Ti 15.9 per nm² at 2.82–3.42 Å, Sr–Se 4.2 per nm² at 3.15–3.37 Å", "structure": {"cell_A": [[6.938, 6.796, 0.0], [-6.938, 6.796, 0.0], [0.0, 0.0, 38.4]], "symbols": "Ti Se Ti Ti Ti Ti Ti Ti Ti Se Ti Ti Se Ti Ti Ti Ti Ti Ti Ti Se Ti Ti Se Ti Ti Ti Ti Ti Ti Ti Se Ti Ti Se Ti Ti Ti Ti Ti Ti Ti Se Ti Ti Se Ti Ti Ti Ti Ti Ti Ti Se Ti Ti Se Ti Ti Ti Ti Ti Ti Ti Se Ti Ti Se Ti Ti Ti Ti Ti Ti Ti Se Ti Ti Se Ti Ti Ti Ti Ti Ti Ti Se Ti Sr Mg Sr Mg Sr Mg Sr Mg Sr Mg Sr Mg Sr Mg Sr Mg Sr Mg Sr Mg Sr Mg Sr Mg Sr Mg Sr Mg Sr Mg", "substrate_atoms": 88, "positions_from_the_learned_potential_A": [[-3.47, 8.74, 6.92], [5.2, 6.76, 6.72], [-1.73, 10.9, 7.6], [3.47, 6.1, 8.53], [-1.73, 8.34, 8.94], [3.47, 3.45, 9.6], [5.2, 5.3, 10.57], [-3.47, 7.52, 10.94], [-1.73, 9.54, 11.84], [-1.73, 6.92, 12.72], [3.47, 4.89, 12.91], [-3.47, 8.29, 14.16], [-1.73, 10.32, 14.36], [5.2, 6.14, 15.24], [3.45, 4.14, 16.14], [-1.76, 8.75, 16.49], [-3.45, 6.86, 17.39], [-1.72, 11.78, 18.11], [-3.51, 9.56, 18.54], [-1.83, 7.5, 19.51], [-1.75, 10.22, 20.36], [3.38, 5.52, 20.16], [-0.01, 1.94, 6.92], [1.73, 6.76, 6.72], [1.73, 4.1, 7.6], [-0.0, 6.1, 8.53], [-5.2, 8.34, 8.94], [0.0, 3.45, 9.6], [1.73, 5.3, 10.57], [0.0, 0.72, 10.94], [1.73, 2.74, 11.84], [-5.2, 6.92, 12.72], [-0.0, 4.89, 12.91], [-0.0, 1.49, 14.16], [1.73, 3.52, 14.36], [1.73, 6.14, 15.24], [-0.01, 4.1, 16.13], [1.75, 1.93, 16.47], [-6.8, 6.85, 17.51], [1.63, 4.96, 18.15], [0.06, 2.64, 18.59], [-4.92, 7.51, 19.72], [1.72, 3.44, 20.41], [-0.14, 5.4, 20.34], [-0.01, 8.74, 6.92], [-5.21, 6.76, 6.72], [1.73, 10.9, 7.6], [-0.0, 12.9, 8.53], [1.73, 8.34, 8.94], [0.0, 10.25, 9.6], [-5.2, 5.3, 10.57], [0.0, 7.52, 10.94], [1.73, 9.54, 11.84], [1.73, 6.92, 12.72], [-0.0, 11.69, 12.91], [-0.0, 8.29, 14.16], [1.73, 10.32, 14.36], [-5.2, 6.14, 15.24], [0.01, 10.92, 16.13], [1.72, 8.71, 16.5], [-0.08, 6.88, 17.39], [1.82, 11.68, 18.12], [-0.02, 9.53, 18.54], [1.55, 7.47, 19.55], [1.71, 10.16, 20.4], [0.16, 12.29, 20.12], [3.46, 8.74, 6.92], [-1.74, 6.76, 6.72], [-1.73, 4.1, 7.6], [-3.47, 6.1, 8.53], [5.2, 8.34, 8.94], [-3.47, 3.45, 9.6], [-1.73, 5.3, 10.57], [3.47, 7.52, 10.94], [-1.73, 2.74, 11.84], [5.2, 6.92, 12.72], [-3.47, 4.89, 12.91], [3.47, 8.29, 14.16], [-1.73, 3.52, 14.36], [-1.73, 6.14, 15.24], [-3.46, 4.1, 16.13], [-1.7, 1.88, 16.53], [3.41, 6.85, 17.46], [-1.71, 4.87, 18.15], [3.46, 9.44, 18.56], [5.24, 7.45, 19.46], [-1.69, 3.29, 20.4], [-3.42, 5.26, 20.26], [-5.41, 5.71, 31.68], [2.91, 9.79, 29.65], [-5.41, 5.7, 27.69], [2.66, 9.81, 25.65], [-5.23, 5.66, 23.48], [3.46, 8.44, 21.65], [-1.25, 4.35, 31.68], [0.14, 1.63, 29.65], [-1.25, 4.35, 27.69], [0.37, 1.63, 25.56], [-1.31, 4.1, 23.59], [-0.12, 1.21, 21.91], [0.14, 8.43, 31.68], [1.53, 5.71, 29.65], [0.14, 8.42, 27.69], [1.35, 5.7, 25.6], [0.14, 8.98, 22.83], [1.73, 6.1, 22.52], [4.3, 7.07, 31.68], [-1.25, 11.15, 29.65], [4.3, 7.06, 27.69], [-1.14, 11.04, 25.51], [4.31, 7.19, 24.4], [5.29, 5.27, 22.33], [2.91, 2.99, 31.68], [-2.64, 7.07, 29.65], [2.91, 2.99, 27.69], [-2.46, 7.19, 25.43], [2.89, 2.94, 23.26], [-2.33, 6.91, 22.26]], "relaxed_positions_A": [[-3.47, 8.74, 6.92], [5.2, 6.76, 6.72], [-1.73, 10.9, 7.6], [3.47, 6.1, 8.53], [-1.73, 8.34, 8.94], [3.47, 3.45, 9.6], [5.2, 5.3, 10.57], [-3.47, 7.52, 10.94], [-1.73, 9.54, 11.84], [-1.73, 6.92, 12.72], [3.47, 4.89, 12.91], [-3.47, 8.29, 14.16], [-1.73, 10.32, 14.36], [5.2, 6.14, 15.24], [3.46, 4.14, 16.18], [-1.74, 8.71, 16.52], [-3.46, 6.95, 17.47], [-1.72, 11.8, 18.12], [-3.49, 9.51, 18.56], [-1.76, 7.46, 19.52], [-1.74, 10.17, 20.41], [3.43, 5.44, 20.24], [-0.01, 1.94, 6.92], [1.73, 6.76, 6.72], [1.73, 4.1, 7.6], [-0.0, 6.1, 8.53], [-5.2, 8.34, 8.94], [0.0, 3.45, 9.6], [1.73, 5.3, 10.57], [0.0, 0.72, 10.94], [1.73, 2.74, 11.84], [-5.2, 6.92, 12.72], [0.0, 4.89, 12.91], [0.0, 1.49, 14.16], [1.73, 3.52, 14.36], [1.73, 6.14, 15.24], [-0.0, 4.13, 16.17], [1.74, 1.91, 16.51], [-6.89, 6.93, 17.47], [1.69, 4.99, 18.15], [0.02, 2.68, 18.59], [-5.11, 7.47, 19.63], [1.71, 3.42, 20.46], [-0.09, 5.42, 20.33], [-0.01, 8.74, 6.92], [-5.21, 6.76, 6.72], [1.73, 10.9, 7.6], [-0.0, 12.9, 8.53], [1.73, 8.34, 8.94], [0.0, 10.25, 9.6], [-5.2, 5.3, 10.57], [0.0, 7.52, 10.94], [1.73, 9.54, 11.84], [1.73, 6.92, 12.72], [0.0, 11.69, 12.91], [0.0, 8.29, 14.16], [1.73, 10.32, 14.36], [-5.2, 6.14, 15.24], [0.0, 10.94, 16.17], [1.73, 8.7, 16.52], [-0.03, 6.91, 17.44], [1.77, 11.8, 18.11], [-0.0, 9.5, 18.54], [1.66, 7.46, 19.52], [1.72, 10.17, 20.42], [0.09, 12.2, 20.23], [3.46, 8.74, 6.92], [-1.74, 6.76, 6.72], [-1.73, 4.1, 7.6], [-3.47, 6.1, 8.53], [5.2, 8.34, 8.94], [-3.47, 3.45, 9.6], [-1.73, 5.3, 10.57], [3.47, 7.52, 10.94], [-1.73, 2.74, 11.84], [5.2, 6.92, 12.72], [-3.47, 4.89, 12.91], [3.47, 8.29, 14.16], [-1.73, 3.52, 14.36], [-1.73, 6.14, 15.24], [-3.46, 4.12, 16.17], [-1.72, 1.9, 16.54], [3.45, 6.9, 17.44], [-1.73, 4.97, 18.13], [3.47, 9.48, 18.55], [5.24, 7.44, 19.46], [-1.71, 3.35, 20.44], [-3.45, 5.33, 20.26], [-5.44, 5.7, 31.91], [2.88, 9.78, 29.88], [-5.45, 5.7, 27.92], [2.58, 9.73, 25.8], [-5.29, 5.71, 23.72], [3.49, 8.43, 21.68], [-1.28, 4.35, 31.91], [0.11, 1.63, 29.88], [-1.28, 4.34, 27.92], [0.34, 1.69, 25.79], [-1.37, 4.09, 23.71], [-0.15, 1.15, 21.95], [0.11, 8.42, 31.91], [1.49, 5.7, 29.88], [0.1, 8.42, 27.92], [1.23, 5.78, 25.65], [0.2, 8.94, 22.88], [1.78, 6.03, 22.55], [4.27, 7.06, 31.91], [-1.28, 11.14, 29.88], [4.27, 7.06, 27.92], [-1.12, 10.93, 25.65], [4.37, 7.15, 24.51], [5.25, 5.13, 22.46], [2.88, 2.99, 31.91], [-2.67, 7.06, 29.88], [2.88, 2.98, 27.92], [-2.39, 7.24, 25.5], [2.75, 2.92, 23.42], [-2.4, 6.95, 22.31]], "largest_force_eV_per_A": 0.046}, "notes_on_the_results": {"warnings": ["The joined cell has rearranged, moving an atom of Mg in SrMg by 1.5 Å, and another search could end elsewhere.", "In the joined cell, through much of the slab of SrMg, some distances between neighbours have changed by about 0.3 Å beyond any strain, so it may no longer have the structure that is named."]}, "run_times": ["structure search with the learned potential PET-MAD and D3 (118 atoms): 169 s on 16 vCPUs (AMD EPYC).", "r²SCAN+rVV10 relaxation of a slab in our DFT code, 3 runs (30 to 118 atoms): 44 to 1,631 s each on 16 vCPUs (AMD EPYC).", "r²SCAN+rVV10 single point of a slab in our DFT code, 3 runs (30 to 118 atoms): 47 to 1,312 s each on 16 vCPUs (AMD EPYC).", "r²SCAN+rVV10 relaxation of a slab in our DFT code, 2 runs (88 to 118 atoms): 231 to 481 s each on 16 vCPUs (AMD EPYC).", "r²SCAN+rVV10 single point of a slab in our DFT code, 2 runs (88 to 118 atoms): 142 to 360 s each on 16 vCPUs (AMD EPYC)."]}